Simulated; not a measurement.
{"formula": "CsNaPaCl6", "space_group": "P-31c", "property": "Bader charges", "method": {"name": "r²SCAN+rVV10, with Bader's analysis of the density", "program": "our DFT code", "known_error": "In our tests on over 100 crystals, our DFT code's and VASP's mean charges of an element differed by 0.01 e in the median, and by about 0.3 e at most, in perchlorates, where our DFT code's match a calculation with all the electrons."}, "notes": ["A Bader charge is not an oxidation state: in a salt it's usually smaller, and in an alloy it also counts how the atoms share the space.", "Our own script averages the atoms' charges, and gives any maximum of the density on a bond between two like atoms of a non-metal or metalloid to those atoms.", "The values leave out spin–orbit coupling.", "The remaining notes are on the crystal's structure and ground state.", "Few compounds of Pa have been made, so a missing competing phase is likelier than usual.", "A partly filled 5f shell has several states in r²SCAN, and a calculation can end in one that is up to 0.1 eV per atom above the lowest, with another gap and another ranking of the magnetic orders.", "r²SCAN puts the filled 5f levels of protactinium too high and the empty ones too low, so the real gap may be much wider than r²SCAN's, as it was by 1.5 to 2 eV in our tests of three dioxides.", "With spin–orbit coupling a gap in r²SCAN+rVV10 is usually too narrow, so it needn't be nearer the real one than the gap without.", "r²SCAN+rVV10 can choose the wrong magnetic order, or give one to a crystal that really has none."], "caution": "The crystal's structure or ground state is in some doubt; see the notes after the results.", "values": {"mean_charges_e": {"Cs": 0.9, "Na": 0.88, "Pa": 2.5, "Cl": -0.72}, "mean_basin_volumes_Å3": {"Cs": 39.3, "Na": 9.1, "Pa": 19.7, "Cl": 36.4}}, "structure": {"cell": {"a": 7.071, "c": 15.026}, "sites": [["Cs", "2b", 0, 0, 0], ["Na", "2c", "1/3", "2/3", 0.25], ["Pa", "2d", "2/3", "1/3", 0.25], ["Cl", "12i", 0.0129, 0.3764, 0.648]], "relaxed_in": "r²SCAN+rVV10", "starting_structure": "a calculated one from the Alexandria database"}, "ground_state": {"method": "r²SCAN+rVV10", "program": "our DFT code", "energy_above_hull_meV_per_atom": 40, "magnetic_order": "ferromagnetic", "kind_of_order_is_decided_in_this_method": false}, "notes_on_the_results": {"notes": ["The basins leave out 12% of the cell, where the density is under 0.001 electrons per bohr³.", "The remaining notes are on the crystal's structure and ground state.", "The ground state's moments on protactinium are the spins alone, without the orbital moments that spin–orbit coupling brings. The real moments on protactinium, and their order, may be quite different, or they may vanish.", "The magnetic order is undecided, since the lowest states are too close to rank with confidence. The spins lie 7.1 Å or more apart and hardly couple, so they would be paramagnetic at all but the lowest temperatures."]}, "run_times": {"this_property": ["Our DFT code, r²SCAN+rVV10 single point with Bader charges (18 atoms, 75 k-points, spin-polarised): 43 s on 16 vCPUs (Intel Xeon)."]}}